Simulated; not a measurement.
{"formula": "PuRuB4", "space_group": "Cmmm", "property": "Bader charges", "method": {"name": "r²SCAN, with Bader's analysis of the density", "program": "our DFT code", "known_error": "In our tests on over 100 crystals, our DFT code's and VASP's mean charges of an element differed by 0.01 e in the median, and by about 0.3 e at most, in perchlorates, where our DFT code's match a calculation with all the electrons."}, "notes": ["Sites are numbered by element in the order of the structure's list, and are given only where an element's atoms differ by 0.05 e or more.", "A Bader charge is not an oxidation state: in a salt it's usually smaller, and in an alloy it also counts how the atoms share the space.", "Our own script averages the atoms' charges, and gives any maximum of the density on a bond between two like atoms of a non-metal or metalloid to those atoms.", "Electrons between the atoms, as in an electride, count as an atom's unless the density has a maximum there.", "The values leave out spin–orbit coupling.", "The remaining notes are on the crystal's structure and ground state.", "A partly filled 5f shell has several states in r²SCAN, and a calculation can end in one that is up to 0.1 eV per atom above the lowest, with another gap and another ranking of the magnetic orders. In our tests, r²SCAN's volumes for metals with moments on plutonium ran from 6% too small to 10% too large.", "The ground state's moments on plutonium are the spins alone, without the orbital moments that spin–orbit coupling brings. The real moments on plutonium, and their order, may be quite different, and in many such metals they vanish.", "DFT can miss strong correlation in the 5f bands of plutonium, so the real states at the Fermi level may be quite different.", "r²SCAN can give a metal moments that are too large, or that the real one lacks, and can choose the wrong order."], "values": {"mean_charges_e": {"Pu": 1.56, "Ru": 0.07, "B": -0.41}, "charges_of_unlike_sites_e": {"B1": -0.44, "B2": -0.43, "B3": -0.38}, "mean_basin_volumes_Å3": {"Pu": 16.3, "Ru": 13.5, "B": 7.9}}, "structure": {"cell": {"a": 7.376, "b": 9.43, "c": 3.539}, "sites": [["Pu", "4i", 0, 0.1994, 0], ["Ru", "4g", 0.3161, 0, 0], ["B", "4h", 0.1248, 0, 0.5], ["B", "4j", 0, 0.4084, 0.5], ["B", "8q", 0.2211, 0.3423, 0.5]], "relaxed_in": "r²SCAN", "starting_structure": "a calculated one from the Materials Project"}, "ground_state": {"method": "r²SCAN", "program": "our DFT code", "energy_above_hull_meV_per_atom": 0, "magnetic_order": "antiferromagnetic"}, "run_times": {"this_property": ["Our DFT code, r²SCAN single point with Bader charges (24 atoms, 392 k-points, spin-polarised): 48 s on 16 vCPUs (AMD EPYC)."]}}